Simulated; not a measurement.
{"formula": "Nd3Se4", "space_group": "I-43d", "property": "electric field gradients and quadrupole couplings", "method": {"name": "r²SCAN+rVV10", "program": "our DFT code", "known_error": "In our tests on 74 crystals, 83 quadrupole couplings of various elements lay typically 10% from the measured ones, and within 25% four times in five, though small ones can be far off."}, "notes": ["The gradients are for atoms at rest. Vzz is the tensor's principal value of largest size.", "In our tests on five metals of lanthanides with 4f in the core, each relaxed in both codes, our DFT code's and VASP's gradients at atoms other than the lanthanide and Pt differed by up to a quarter, and small ones and their asymmetries by more.", "The remaining notes are on the crystal's structure and ground state.", "Nd is calculated as trivalent, with its 4f electrons held in the core, so their moment and levels are left out. Its PAW file is pslibrary's, regenerated with an added f projector that was set by agreement with VASP."], "structure": {"cell": {"a": 8.892}, "sites": [["Nd", "12a", 0.375, 0, 0.25], ["Se", "16c", 0.0743, 0.0743, 0.0743]], "relaxed_in": "r²SCAN+rVV10", "starting_structure": "a calculated one from the Materials Project"}, "values": {"sites": {"Nd": {"Vzz_1e21_V_per_m2": null}, "Se": {"Vzz_1e21_V_per_m2": 3.2, "asymmetry": 0.0, "Vzz_axis": "along ⟨111⟩"}}}, "ground_state": {"method": "r²SCAN+rVV10", "program": "our DFT code", "energy_above_hull_meV_per_atom": 29, "magnetic_order_without_4f_moments": "none"}, "notes_on_the_results": {"notes": ["In 10²¹ V/m², Vzz comes out as +6.18 (asymmetry 0.00) at Nd. That isn't given as a value, since the 4f electrons are frozen as a round shell, which leaves out their own gradient.", "Among the atoms of Se, Vzz lies along 4 different directions.", "By Löwdin's projections, Se's p orbital along the axis of Vzz holds 1.54 electrons, and the two across it 1.57 each on average. These counts move charge from anions to cations, so they compare only between sites with like neighbours, and to about 0.03 electron. In our tests an imbalance of under 0.2 electron followed the gradient poorly.", "The remaining notes are on the crystal's structure and ground state.", "An estimate puts this formula's other structure higher. It rests on a stored DFT result in VASP's r²SCAN, shifted by a fit to the scale of our DFT code's r²SCAN+rVV10. Only the shift depends on a structure that a learned potential relaxed."]}, "run_times": {"this_property": ["Our DFT code, r²SCAN+rVV10 single point with electric field gradients (14 atoms, 500 k-points): 16 s on 16 vCPUs (AMD EPYC).", "Our DFT code, r²SCAN+rVV10 single point with electric field gradients (14 atoms, 7×7×7 k-mesh): 42 s on 4 vCPUs (AMD EPYC).", "Our DFT code, r²SCAN+rVV10 single point (14 atoms, 7×7×7 k-mesh): 53 s on 4 vCPUs (AMD EPYC).", "Together these used 11 vCPU-minutes."]}}